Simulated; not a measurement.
{"formula": "Sr2TaO3N", "space_group": "Cmcm", "property": "refractive index and optical absorption", "method": {"name": "r²SCAN by independent particles, moved to HSE06's gap, without excitons, local fields, phonons or spin–orbit coupling", "program": "dft", "known_error": "In our tests on 54 crystals with direct gaps over 1.2 eV, it missed the refractive index measured below the gap by 3% on average, while Abbe numbers were about a quarter too high, and absorption near the edge was often only half the measured."}, "notes": ["The onsets share the error of HSE06's gap. In our tests on 150 semiconductors to which it gave 1 to 4 eV, HSE06 missed the measured gap by 0.3 eV on average, and was up to about 1 eV too narrow in ionic ones.", "Coordinates of k are in the reciprocal axes of the conventional cell.", "The remaining notes are on the crystal's structure and ground state.", "The gap in r²SCAN is typically 20 to 30% too narrow, by our tests."], "structure": {"cell": {"a": 12.502, "b": 5.778, "c": 5.718}, "sites": [["Sr", "8g", 0.1444, 0.2299, 0.25], ["Ta", "4c", 0, 0.7319, 0.25], ["O", "4a", 0, 0, 0], ["O", "8g", 0.1604, 0.775, 0.25], ["N", "4b", 0, 0.5, 0]], "relaxed_in": "r²SCAN", "starting_structure": "a calculated one from the Open Quantum Materials Database"}, "values": {"refractive_index_at_long_wavelengths": 2.2, "electronic_permittivity": 4.85, "refractive_index_at_589_nm": 2.38, "refractive_index_at_589_nm_by_polarisation": {"along a": 2.13, "along b": 2.28, "along c": 2.74}, "birefringence_at_long_wavelengths": 0.263, "birefringence_at_589_nm": 0.608, "abbe_number": null, "onset_of_direct_absorption_at_1_per_μm_eV": 2.01, "onset_above_band_gap_eV": 0.0, "onset_of_direct_absorption_at_10_per_μm_eV": 4.23, "direct_absorption_at_589_nm_per_μm": 4.7, "efficiency_of_an_ideal_solar_cell_0.5_μm_thick_by_direct_absorption_percent": 22.3}, "ground_state": {"method": "r²SCAN", "program": "dft", "energy_above_hull_meV_per_atom": 0, "magnetic_order": "none"}, "notes_on_the_results": {"notes": ["Every transition is moved up by 0.61 eV, which makes the least direct gap 2.01 eV, as in HSE06. That is also its band gap.", "The transition across r²SCAN's least direct gap, at the zone-boundary point k = (1, 0, 0), is allowed: its Kane energy 2|p|²/m is 1.47 eV, as a mean over polarisations (0.00 along a, 0.00 along b and 4.4 along c).", "Some polarisation reaches 1 per μm at 2.01 eV, and at 4.22 eV all of them do, a spread of 2.22 eV. By axis, it is first reached at 4.22 eV along a, 3.02 eV along b and 2.01 eV along c.", "Up to 9 eV, the mean ε₂, smoothed, has peaks of 1.1 at 2.2 eV, 6.6 at 5.0 eV, 4.3 at 5.7 eV and 5.4 at 6.6 eV.", "Light of 589 nm lies above the direct gap, so the index there is the real part of a complex one, which we haven't tested and which can change fast with the wavelength. The mean index doesn't rise from 656 nm to 486, where it is 2.38 and 2.27, so it has no Abbe number.", "The mean indices, the absorption, its onsets and the efficiency are from n and k averaged over the three principal polarisations, whose permittivities are the eigenvalues of the complex tensor. The electronic permittivity is the mean of those eigenvalues in the static limit, and so needn't be the mean index squared. At 589 nm the three polarisations have indices of 2.13, 2.28 and 2.74, and coefficients 4πk/λ of under 0.01, 0.02 and 14 per μm. Where the polarisations differ much, a real film or powder can be far from their mean, depending on its grains' size and orientation.", "Sunlight (AM1.5G) offers 14.5 mA/cm² above the band gap of 2.00 eV, of which a film 500 nm thick on a mirror, with no reflection at its front, absorbs 14.2. With only the radiative loss of a perfect absorber with that gap, a film's efficiency would be 22.3%."]}, "run_times": {"this_property": ["HSE06 single point with band energies (14 atoms, 90 k-points, bands at 1 k-point): 24 s on 16 vCPUs (AMD EPYC).", "r²SCAN single point with independent-particle optics, 2 runs (14 atoms, 96 k-points): 21 s (1 k-point for the optics, 49 empty bands) and 4.7 min (74 empty bands) on 4 vCPUs (AMD EPYC).", "Together these used 26 vCPU-minutes."]}}